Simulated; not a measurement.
{"formula": "KLiPbSe2", "space_group": "C2/m", "property": "refractive index and optical absorption", "method": {"name": "r²SCAN+rVV10 by independent particles, moved to HSE06's gap, without excitons, local fields, phonons or spin–orbit coupling", "program": "dft", "known_error": "In our tests on 54 crystals with direct gaps over 1.2 eV, it missed the refractive index measured below the gap by 3% on average, while Abbe numbers were about a quarter too high, and absorption near the edge was often only half the measured."}, "notes": ["Local fields would lower the index and the absorption most for light polarised perpendicular to its layers. In our tests on four layered semiconductors, that index less the one within the layers was 0.2 to 0.6 too high, so a large birefringence may be half the real one, and a small one many times too small or of the wrong sign. If p, d or f levels of Pb form a band edge, spin–orbit coupling mixes them, which can shrink the spread between polarisations.", "The onsets share the error of HSE06's gap. In our tests on 56 compounds of Tl, Pb or Bi, HSE06 without spin–orbit coupling missed the measured gap by 0.5 eV on average, and was usually too wide.", "Coordinates of k are in the reciprocal axes of the conventional cell.", "The remaining notes are on the crystal's structure and ground state.", "Without spin–orbit coupling, the gap in r²SCAN+rVV10 of a compound of Pb, Bi or Po can be far wider than the real one, as it is in PbTe and Bi₂Te₃.", "With spin–orbit coupling a gap in r²SCAN+rVV10 is usually too narrow, so it needn't be nearer the real one than the gap without."], "caution": "Some of these results are doubtful; see the notes after them.", "values": {"refractive_index_at_long_wavelengths": 2.39, "electronic_permittivity": 5.7, "refractive_index_at_589_nm": 2.65, "refractive_index_at_589_nm_by_polarisation": {"at 47° from c": 2.59, "along b": 2.6, "at 40° from a": 2.75}, "birefringence_at_long_wavelengths": 0.094, "birefringence_at_589_nm": 0.167, "abbe_number": null, "onset_of_direct_absorption_at_1_per_μm_eV": 2.27, "onset_above_band_gap_eV": 0.23, "onset_of_direct_absorption_at_10_per_μm_eV": 2.99, "direct_absorption_at_589_nm_per_μm": 0, "efficiency_of_an_ideal_solar_cell_0.5_μm_thick_by_direct_absorption_percent": 15.2}, "structure": {"cell": {"a": 15.182, "b": 4.343, "c": 8.814, "beta": 82.56}, "sites": [["K", "4i", 0.1954, 0, 0.201], ["Li", "4i", 0.1901, 0, 0.5794], ["Pb", "4i", 0.4648, 0, 0.2408], ["Se", "4i", 0.1355, 0, 0.8662], ["Se", "4i", 0.3632, 0, 0.5265]], "relaxed_in": "r²SCAN+rVV10", "starting_structure": "a calculated one from the Alexandria database"}, "ground_state": {"method": "r²SCAN+rVV10", "program": "dft", "energy_above_hull_meV_per_atom": 55, "magnetic_order": "none"}, "notes_on_the_results": {"notes": ["Every transition is moved up by 0.33 eV, which makes the least direct gap 2.15 eV, as in HSE06. The band gap in HSE06 is 2.04 eV, and without phonons nothing is absorbed between the two.", "The transition across r²SCAN+rVV10's least direct gap, at the zone-boundary point k = (1, 0, 0), is allowed: its Kane energy 2|p|²/m is 1.07 eV, as a mean over polarisations.", "Some polarisation reaches 1 per μm at 2.17 eV, and at 2.51 eV all of them do, a spread of 0.34 eV. The first polarisation lies along a and the last nearly perpendicular to the ab plane, 84° apart.", "Up to 9 eV, the mean ε₂, smoothed by 0.1 eV, has peaks of 12 at 4.8 eV and 4.5 at 7.6 eV.", "The mean index rises by 0.2552 from 656 to 486 nm, for an Abbe number of 6.5, which doesn't count, since the crystal absorbs at or near those wavelengths.", "Sunlight (AM1.5G) offers 13.6 mA/cm² above the band gap of 2.04 eV, of which a film 500 nm thick on a mirror, with no reflection at its front, absorbs 9.5 by direct transitions. With only the radiative loss of a perfect absorber with that gap, a film's efficiency would be 15.2%.", "Spin–orbit coupling, which is left out, narrows the least direct gap by 0.19 eV, and may move the onsets by as much. The absorption at 589 nm could then be much stronger.", "The remaining notes are on the crystal's structure and ground state.", "The crystal's relaxation moved far from the starting structure."]}, "run_times": {"this_property": ["HSE06 single point with band energies (10 atoms, 36 k-points, bands at 4 k-points): 16 s on 16 vCPUs (AMD EPYC).", "r²SCAN+rVV10 single point with independent-particle optics (10 atoms, 80 k-points, 40-point k-mesh for the optics, 110 bands, k·p interpolation between the k-points): 53 s on 4 vCPUs (AMD EPYC).", "r²SCAN+rVV10 single point with independent-particle optics (10 atoms, 80 k-points, 1 k-point for the optics, 19 empty bands): 27 s on 4 vCPUs (AMD EPYC).", "Together these used 9.6 vCPU-minutes."]}}